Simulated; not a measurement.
{"formula": "Sr2HoMoO6", "space_group": "P2_1/c", "property": "band gap and magnetic moments under pressure", "method": {"name": "r²SCAN+U (U = 2.7 eV on Mo), from cells of slightly less and more volume with the shape and atoms relaxed, at 0 K", "program": "our DFT code", "known_error": "In our tests of r²SCAN on nine mostly stiff crystals without moments, the gap's dE/d ln V was on average 1.0 eV from the measured one and its dE/dP 7 meV per GPa, though a soft crystal's error per GPa can be many times that, and those tests say nothing of a magnet's slopes; none of those tests used our PAW files with 4f in the core."}, "notes": ["With 4f held in the core, the band edges are those of the other electrons, and the real crystal may have a 4f level between them.", "The remaining notes are on the crystal's structure and ground state.", "Ho is calculated as trivalent, with its 4f electrons held in the core, so their moment and levels are left out. Its PAW file is pslibrary's, regenerated with an added f projector that was set by agreement with VASP.", "The gap in r²SCAN+U may be too narrow, but a U on Mo or W can also open a gap in a crystal that is really a metal.", "r²SCAN+U can choose the wrong magnetic order, or give one to a crystal that really has none.", "A U can give moments to a compound with one d electron that really has none, as it does the metal SrVO₃, and VO₂, whose ions really pair."], "caution": "Some of these results are doubtful; see the notes after them.", "structure": {"cell": {"a": 5.764, "b": 5.803, "c": 10.098, "beta": 125.07}, "sites": [["Sr", "4e", 0.2524, 0.0351, 0.7476], ["Ho", "2a", 0, 0, 0], ["Mo", "2d", 0.5, 0, 0.5], ["O", "4e", 0.1906, 0.0194, 0.262], ["O", "4e", 0.2578, 0.6962, 0.0379], ["O", "4e", 0.3502, 0.2297, 0.0373]], "relaxed_in": "r²SCAN+U (U = 2.7 eV on Mo)", "starting_structure": "a calculated one from the Open Quantum Materials Database"}, "values": {"gap_slope_with_pressure_meV_per_GPa": -4.0, "gap_slope_with_log_volume_eV": 0.6, "least_direct_gap_slope_with_log_volume_eV": 0.3, "log_moment_slope_with_log_volume": 0.4, "hydrostatic_bulk_modulus_GPa": 150}, "ground_state": {"method": "r²SCAN+U", "program": "our DFT code", "energy_above_hull_meV_per_atom": 0, "band_gap_eV": 1.01, "magnetic_order_without_4f_moments": "ferromagnetic"}, "notes_on_the_results": {"notes": ["With 2% less and more volume (steps of 0.02 in ln V), and the shape and atoms relaxed, in the same magnetic order, the pressure changes by +3.13 and −2.86 GPa, which is a bulk modulus of 150 GPa. Each 1% of volume changes a by 0.30%, b by 0.36% and c by 0.31%, and the angles too.", "The r²SCAN+U gap changes by −10 meV when squeezed and by +13 meV when stretched, so dE/d ln V is 0.60 eV and dE/dP is −4.0 meV per GPa.", "The least direct gap changes by −4 meV when squeezed and by +8 meV when stretched, so its dE/d ln V is 0.30 eV and its dE/dP is −2.0 meV per GPa. The two sides differ, so that slope is rough.", "The integral of the spin density's size, which is 0.12 μB per atom, changes by −0.82% when squeezed and by +0.76% when stretched, so d ln m/d ln V is 0.40. The net moment doesn't change.", "A slope of under 1 eV in the volume is within the method's error, so even its sign is unsure."]}, "run_times": {"this_property": ["Our DFT code, r²SCAN+U relaxation in a fixed cell, 9 runs (20 atoms, 150 k-points, spin-polarised): from 48 s (4 steps) to 1.7 min (7 steps) on 16 vCPUs (AMD EPYC), summing to 10 min.", "Our DFT code, r²SCAN+U single point with band energies, 3 runs (20 atoms, 150 k-points, bands at 61 k-points, spin-polarised): 32 to 38 s each on 16 vCPUs (AMD EPYC), summing to 1.7 min.", "Together these used 3.2 vCPU-hours."]}}